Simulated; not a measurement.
{"title": "Diffusion of H through NbO-type WN, as an interstitial", "series": ["H in conducting nitrides, between the sites", "Light impurities in NbO-type WN, between the sites"], "method": "Plane-wave PAW DFT in VASP 6.6.1, in a neutral periodic cell of the ideal crystal, of fixed size, with no spin–orbit coupling. The supercells have no spin, though PBEsol tested the guest's main structures for a moment. The learned potentials PET-OMat-S 1.0 and PET-MAD-S 1.6 proposed structures and shaped the optimiser's steps, and give none of the values. r²SCAN relaxed them with quicker settings: a coarse 2×2×2 k-mesh, a smearing of 0.2 eV, a cutoff of 400 eV, and softer PAW datasets, some with fewer semicore shells. Those also gave the guest's force constants, by central differences with the host held still. Its final energies are single points at 500 eV, with the recommended or harder datasets, on a 5×5×5 mesh in the coarse mesh's density (Harris's energy), extrapolated from a smearing of 0.1 eV to none. For those each structure was given any symmetry that it had within 0.1 Å, and stretched to those datasets' lattice, which was relaxed at 800 eV. r²SCAN+rVV10, PBEsol and RPBE gave single points at those structures on the coarse mesh, stretched to each one's own lattice (for r²SCAN+rVV10 only to first order, by the pressure), and take r²SCAN's correction for the mesh and its force constants. Each relaxed its own gases and elements.", "search": "Between them the potentials found 18 forms and tried 39 paths. r²SCAN's runs on those that could matter numbered 8 for single points, 2 for relaxations and 2 for searches for saddles. Each new saddle that converged was followed down to its ends. Twenty random cases were searched again, harder and from another seed but with the same potentials. They gave no path that was over 0.02 eV (1%) lower. The guest may push out a host atom that stays near, but the crystal has no other defect. In a real film, grain boundaries are often much faster than the lattice.", "definitions": "A migration barrier is the highest saddle of the lowest path found on which the guest can travel without end in those directions, over its lowest form. Directions are on the conventional cell's three axes. The diffusivity is a lone interstitial's, from harmonic transition-state theory for each hop found, summed over the crystal's network of them. It counts only the guest's own vibrations, and leaves out the host's, tunnelling, recrossing, expansion, melting and changes of phase. The theory fails where a barrier is under a few kT, and an error of 0.1 eV is 0.75 decades at 400 °C. The activation energy and D₀ are those of the tangent to ln D against 1/kT. The permeability is the interstitials' steady flux times a film's thickness, with 1 bar of each named gas on one side and no guest on the other. It assumes a dilute solution, surfaces in equilibrium with the gases, and that no compound of the guest forms, so under a reactive gas it's only a coefficient, to be scaled down to the guest's real activity. A relaxation volume is the defect's swelling of the crystal at a fixed shape: the rise in the cell's pressure times its volume, over the bulk modulus for an even scaling of the perfect crystal. A free crystal's can differ much where the crystal is anisotropic or its atoms shift under pressure, and a small one even in sign. The strain energy is roughly what the even swelling would release, and hasn't been taken off.", "known_errors": "The main method was set against measurements of hydrogen in compounds: 1 of its activation energies was off by 22% (0.10 eV too high). That had too few cases for a verdict. Any other quantity here is unchecked. In tests, a still finer mesh moved barriers by up to 0.04 eV (3%) in eight cases, harder datasets at 600 eV by up to 0.01 eV (1%) in six, and a self-consistent density by as much in five. The fine mesh's own correction can be 0.2 eV (about 10%), so the path that the coarse one chose may not be quite the lowest. The cell's size wasn't tested. Relaxation volumes come from the coarse mesh, and were up to 12% off for five interstitials, and probably about 20% for copper's vacancy, though one doubtful test gave 50%. A hop that seemed to lie well under the highest had only one single point, which can miss its top.", "host": {"name": "NbO-type WN", "structure": "NbO type, which is rock salt with ordered vacancies on a quarter of both sites", "space_group": "Pm-3m (221)", "r²SCAN lattice constants, Å": [4.107, 4.107, 4.107], "r²SCAN bulk modulus, under a uniform stretch with no relaxation, GPa": 372, "supercell": "96 sites, about 12 Å or more from their images", "formation energy, eV per atom": {"r²SCAN": -0.45, "r²SCAN+rVV10": -0.51, "PBEsol": -0.54, "RPBE": -0.23}, "r²SCAN mean Bader charges, e": {"W": 1.46, "N": -1.46}}, "traps": "In r²SCAN, the N vacancy binds this guest by 1.14 eV. In r²SCAN, the W vacancy binds this guest by 0.81 eV. That vacancy isn't a plain one: with the guest a host atom leaves its site. Such traps lower the effective diffusivity, but not the steady permeation by interstitials.", "values": {"migration barrier in all three dimensions, eV": {"static": {"r²SCAN": 1.84, "r²SCAN+rVV10": 1.84, "PBEsol": 1.69, "RPBE": 1.7}, "with zero-point energies": {"r²SCAN": 1.79, "r²SCAN+rVV10": 1.79, "PBEsol": 1.65, "RPBE": 1.65}}, "agreement": "r²SCAN, r²SCAN+rVV10, PBEsol and RPBE put the lowest static barrier from 1.69 to 1.84 eV, a spread of 8% of r²SCAN's value.", "diffusivity": {"log₁₀ D, with D in m²/s": {"100 °C": {"r²SCAN": -29.8, "r²SCAN+rVV10": -29.8, "PBEsol": -27.8, "RPBE": -27.9}, "400 °C": {"r²SCAN": -18.8, "r²SCAN+rVV10": -18.8, "PBEsol": -17.7, "RPBE": -17.8}, "800 °C": {"r²SCAN": -13.7, "r²SCAN+rVV10": -13.7, "PBEsol": -13.0, "RPBE": -13.1}}, "activation energy at 400 °C, eV": {"r²SCAN": 1.83, "r²SCAN+rVV10": 1.83, "PBEsol": 1.68, "RPBE": 1.69}, "log₁₀ D₀ at 400 °C, with D₀ in m²/s": {"r²SCAN": -5.1, "r²SCAN+rVV10": -5.1, "PBEsol": -5.1, "RPBE": -5.1}}, "r²SCAN's diffusivity of deuterium over that of H": {"100 °C": 0.6, "400 °C": 0.67, "800 °C": 0.69}, "log₁₀ of the permeability, in atoms m⁻¹ s⁻¹": {"under H₂": {"100 °C": {"r²SCAN": -6.1, "r²SCAN+rVV10": -5.4, "PBEsol": -0.5, "RPBE": -6.0}, "400 °C": {"r²SCAN": 5.4, "r²SCAN+rVV10": 5.8, "PBEsol": 8.5, "RPBE": 5.5}, "800 °C": {"r²SCAN": 10.8, "r²SCAN+rVV10": 11.0, "PBEsol": 12.8, "RPBE": 10.9}}}}, "the lowest form, in r²SCAN": {"form": "The guest lies 2.05 Å from the nearest site, which is one of W.", "guest's nearest atoms' distances, Å": {"W": [2.08, 2.08, 2.08, 2.08, 2.08, 2.08]}, "guest's Bader charge, e": -0.49, "guest's Bader volume, Å³": 3.5, "quanta of the guest's vibrations, meV": [93, 93, 93], "relaxation volume, Å³": 1.0, "strain energy of the fixed cell, eV": 0.0, "atoms around the guest (x y z from it, Å)": "W 0.00 -2.08 0.00; W -2.08 0.00 0.00; W 0.00 0.00 2.08; W 0.00 0.00 -2.08; W 2.08 0.00 0.00; W 0.00 2.08 0.00; N -2.06 -2.06 0.00; N 0.00 -2.06 2.06; N -2.06 0.00 2.06; N 2.06 0.00 -2.06; N 2.06 2.06 0.00; N 0.00 2.06 -2.06; N 0.00 -2.06 -2.06; N 2.06 -2.06 0.00; N 2.06 0.00 2.06; N -2.06 0.00 -2.06; N 0.00 2.06 2.06; N -2.06 2.06 0.00"}, "the highest saddle for travel in all three dimensions, in r²SCAN": {"on a hop in which": "the guest moves 3.14 Å", "form": "The guest lies 1.71 Å from the nearest site, which is one of N.", "guest's nearest atoms' distances, Å": {"N": [1.74, 1.74, 1.74], "W": [1.94, 1.94, 1.94]}, "guest's Bader charge, e": 0.0, "guest's Bader volume, Å³": 2.5, "quanta of the guest's vibrations across the path, meV": [76, 107], "relaxation volume, Å³": 1.9, "strain energy of the fixed cell, eV": 0.0, "atoms around the guest (x y z from it, Å)": "N -0.88 -1.21 0.88; N 1.21 0.88 0.88; N -0.88 0.88 -1.21; W -0.87 -1.23 -1.23; W 1.23 -1.23 0.87; W 1.23 0.87 -1.23; N -0.86 0.86 2.91; N -2.91 0.86 0.86; N -0.86 2.91 0.86; W 1.19 0.86 2.93; W -2.93 0.86 -1.19; W -2.93 -1.19 0.86; W -0.86 -1.19 2.93; W 1.19 2.93 0.86; W -0.86 2.93 -1.19"}, "path": {"about": "These hops can be repeated without end, with any steps between forms that differ by under 0.35 Å, which are taken to have no barrier and aren't listed. Energies here are r²SCAN's with the quicker settings, which can be 0.1 eV or more off, over form A, which is the lowest. A form with no energy wasn't fully relaxed in DFT, and its shape may be a learned potential's.", "forms": {"A": {"energy, eV": 0.0, "form": "The guest lies 2.05 Å from the nearest site, which is one of W.", "guest's nearest atoms' distances, Å": {"W": [2.08, 2.08, 2.08, 2.08, 2.08, 2.08]}}, "B": {"energy, eV": 0.28, "form": "The guest lies 1.19 Å from the nearest site, which is one of N.", "guest's nearest atoms' distances, Å": {"N": [1.03]}}}, "hops": [{"from": "A", "to": "B", "in which": "the guest moves 3.14 Å", "top, eV": 1.8}, {"from": "B", "to": "A", "in which": "the guest moves 3.14 Å", "top, eV": 1.8}]}, "run_times": ["a perfect crystal, relaxed in r²SCAN in VASP, 3 runs (1 to 6 atoms): 75 to 415 s each on 32 vCPUs (AMD EPYC).", "a perfect crystal, relaxed in PBEsol in VASP, 2 runs (1 to 6 atoms): 55 to 109 s each on 32 vCPUs (AMD EPYC).", "a perfect crystal, relaxed in RPBE in VASP, 2 runs (1 to 6 atoms): 168 to 188 s each on 32 vCPUs (AMD EPYC).", "a perfect crystal, relaxed in r²SCAN+rVV10 in VASP, 2 runs (1 to 6 atoms): 73 to 269 s each on 32 vCPUs (AMD EPYC).", "a reference gas, relaxed in r²SCAN in VASP, with its vibrations, 2 runs (2 atoms): 197 to 351 s each on 16 vCPUs (AMD EPYC).", "a reference gas, relaxed in PBEsol in VASP, with its vibrations, 2 runs (2 atoms): 131 to 195 s each on 16 vCPUs (AMD EPYC).", "a reference gas, relaxed in RPBE in VASP, with its vibrations, 2 runs (2 atoms): 90 to 185 s each on 16 vCPUs (AMD EPYC).", "a reference gas, relaxed in r²SCAN+rVV10 in VASP, with its vibrations, 2 runs (2 atoms): 550 to 1,448 s each on 16 vCPUs (AMD EPYC).", "single points in r²SCAN and r²SCAN+rVV10 in VASP, with Bader charges by critic2, and r²SCAN's levels on the fine mesh, 3 runs (96 to 97 atoms): 2,013 to 2,162 s each on 32 vCPUs (Intel Xeon).", "a PBEsol single point in VASP, on the coarse mesh, 3 runs (96 to 97 atoms): 477 to 750 s each on 16 vCPUs (AMD EPYC).", "a RPBE single point in VASP, on the coarse mesh, 3 runs (96 to 97 atoms): 645 to 1,030 s each on 16 vCPUs (AMD EPYC, Intel Xeon).", "a search for forms and paths with the learned potential PET-OMat-S 1.0, which only proposes structures (97 atoms): 393 s on 8 vCPUs (AMD EPYC).", "a search for forms and paths with the learned potential PET-MAD-S 1.6, which only proposes structures (97 atoms): 674 s on 8 vCPUs (AMD EPYC).", "the choice of the next runs, with any further paths from the learned potential PET-OMat-S 1.0, 5 runs: 2 to 3 s each on 4 vCPUs (AMD EPYC).", "a r²SCAN single point in VASP, to screen a proposed structure, 8 runs (97 atoms): 447 to 891 s each on 16 vCPUs (AMD EPYC, Intel Xeon).", "a r²SCAN relaxation in VASP, with the guest's force constants, 2 runs (97 atoms): 1,449 to 3,854 s each on 32 vCPUs (AMD EPYC, Intel Xeon).", "a r²SCAN search for a saddle in VASP, with the guest's force constants and a descent to its ends (97 atoms): 2,774 s on 32 vCPUs (AMD EPYC).", "a r²SCAN search for a saddle in VASP, from an elastic band, with the guest's force constants and a descent to its ends (97 atoms): 9,490 s on 32 vCPUs (AMD EPYC).", "PBEsol single points in VASP, with and without spin, 2 runs (97 atoms): 1,393 to 1,567 s each on 16 vCPUs (AMD EPYC, Intel Xeon)."]}